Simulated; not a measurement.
{"formula": "Ba3Ga2Sb4", "space_group": "C2/m", "property": "surface energy and work function", "of": {"face": "(0 0 1)", "termination": "Ba, with Sb at 1.15 Å beneath it as cut"}, "method": {"name": "r²SCAN+rVV10 on a slab", "program": "dft", "known_error": "In our r²SCAN tests, work functions were 0.2 eV too low on average and up to 0.7 (37 faces of 16 crystals), and five elements' mean surface energies within 21% of measurement; compounds' are untested."}, "notes": ["The surface stress is rough: in our test on one face of a metal, it went from 0.8 to 1.9 N/m with the mesh and the thickness.", "The cut breaks 14.8 Ba–Sb (3.68 to 3.73 Å) and 2.5 Sb–Sb (3.20 Å) bonds per nm², for the two new faces together.", "The slab is bare and stoichiometric. A learned potential (PET-OMat) chose its cut and starting positions, from which r²SCAN+rVV10 relaxed it. A reconstruction may have been missed, and no other thickness was tried.", "The values leave out spin–orbit coupling."], "structure": {"cell": {"a": 17.307, "b": 4.67, "c": 8.13, "beta": 109.77}, "sites": [["Ba", "2a", 0, 0, 0], ["Ba", "4i", 0.1347, 0, 0.5574], ["Ga", "4i", 0.333, 0, 0.0226], ["Sb", "4i", 0.2137, 0, 0.1832], ["Sb", "4i", 0.4773, 0, 0.2921]], "relaxed_in": "r²SCAN+rVV10", "starting_structure": "a calculated one from the Open Quantum Materials Database", "slab": {"atoms": 18, "thickness_A": 15.3, "surface_cell": {"a": 4.67, "b": 8.96, "gamma": 74.9}}}, "values": {"surface_energy_J_per_m2": 0.52, "work_function_eV": 2.4, "tensile_surface_stress_averaged_over_directions_N_per_m": -0.9, "outer_atoms_move_out_from_slab_middle_A": {"Ba": -0.54}}, "ground_state": {"method": "r²SCAN+rVV10", "program": "dft", "energy_above_hull_meV_per_atom": 51, "magnetic_order": "none"}, "run_times": {"this_property": ["The learned potential PET-OMat, first guess at the structure, which DFT may not use (9 atoms): 9 s on 4 vCPUs (AMD EPYC).", "The learned potential PET-OMat, screening and relaxations of candidate slabs, 3 runs (at most 112 atoms): from 38 s (1 face) to 5.4 min (15 faces) on 16 vCPUs (AMD EPYC), summing to 6.7 min.", "r²SCAN+rVV10 relaxation in a fixed cell, 3 runs (cell with vacuum): from 36 s (18 atoms, 40 k-points, 4 steps) to 3.2 min (45 atoms, 15 k-points, 8 steps) on 16 vCPUs (Intel Xeon), summing to 6.0 min.", "r²SCAN+rVV10 single point, 6 runs: from 28 s (9 atoms, 784 k-points) to 85 s (45 atoms, 28 k-points, cell with vacuum) on 16 vCPUs (Intel Xeon), summing to 6.1 min.", "Together these used 5.0 vCPU-hours.", "These runs were for 3 cuts of its faces together."]}}